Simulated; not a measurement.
{"formula": "MgHfCoRh", "space_group": "P4mm", "property": "orbital make-up of the electronic states", "method": {"name": "r²SCAN, with Löwdin's projections of the states", "program": "our DFT code", "known_error": "In our tests on 61 crystals, our DFT code and VASP agreed within 0.05 eV on a centre and 1 point on a share nine times in ten, but another choice of orbitals often changes a share by 10 to 60% of itself, and typically moves a centre by 0.1 eV, or by 0.3 for an early metal's d and 0.7 for a metal's p."}, "notes": ["Our DFT code projects the states on free atoms' orbitals, made orthogonal by Löwdin's method, and our own script averages over energy, so counts and shares are approximate.", "A shell's centre is the mean energy of the middle 80% of its filled states, over all its element's atoms, and its marks are the means around their 10% and 90% points. Its count includes its share of the bonds, so a formally empty shell has one too.", "Energies are from the Fermi level, and states are counted down to −12 eV, or −17 for Hf 5d. A shell may have gaps between its marks, so its centre is a mean and needn't be a level. Weight in a distant band can pull a mark far out, and the centre too.", "Densities of states are of both spins, and are converged to about 5%, except beside narrow peaks and in dips. Those at the Fermi level are averaged over about 0.1 eV, so beside a steep edge they take in its tail.", "The rest of the states lies in shells that aren't named, such as most elements' outer s, or in no orbital, as between the atoms. Most metals' empty p shells aren't projected on, so their neighbours' counts and shares take in part of that weight.", "These states are calculated without spin–orbit coupling, which would split Hf 5d.", "The remaining notes are on the crystal's structure and ground state.", "r²SCAN puts the magnetic metals Cr, Fe and Co too low in energy beside many of their compounds, so one that has been made can seem unstable, most of all where that element is among its competing phases.", "r²SCAN can give a metal moments that are too large, or that the real one lacks, and can choose the wrong order."], "structure": {"cell": {"a": 3.169, "c": 6.164}, "sites": [["Mg", "1a", 0, 0, 0], ["Hf", "1a", 0, 0, 0.4877], ["Co", "1b", 0.5, 0.5, 0.2514], ["Rh", "1b", 0.5, 0.5, 0.742]], "relaxed_in": "r²SCAN", "starting_structure": "a calculated one from the Alexandria database"}, "values": {"filled_shells": {"Hf 5d": {"electrons_per_atom": 3.1, "centre_eV": -2.81, "lower_mark_eV": -4.5, "upper_mark_eV": -0.9}, "Co 3d": {"electrons_per_atom": 7.9, "centre_eV": -1.91, "lower_mark_eV": -3.2, "upper_mark_eV": -0.9}, "Rh 4d": {"electrons_per_atom": 8.5, "centre_eV": -2.81, "lower_mark_eV": -4.3, "upper_mark_eV": -1.4}}, "states_at_the_fermi_level_per_eV_per_atom": 0.34, "mean_states_per_eV_per_atom_in_ranges_from_the_fermi_level": {"−1.5 to 0 eV": 0.76, "−0.3 to 0 eV": 0.28, "0 to 0.3 eV": 0.27, "0 to 1.5 eV": 0.5}, "shares_at_the_fermi_level_percent": {"Hf 5d": 25, "Rh 4d": 24, "Co 3d": 14, "the rest": 37}, "states_at_the_fermi_level_per_eV_per_atom_of_its_element": {"Hf 5d": 0.34, "Co 3d": 0.18, "Rh 4d": 0.32}}, "ground_state": {"method": "r²SCAN", "program": "our DFT code", "energy_above_hull_meV_per_atom": 63, "magnetic_order": "antiferromagnetic"}, "notes_on_the_results": {"notes": ["Within 1.5 eV of the Fermi level the density of states, per eV and atom and averaged over about 0.1 eV, is highest (1.57) at −1.00 eV. Within 1.5 eV of the Fermi level it is lowest (0.22) at +0.35 eV."]}, "run_times": {"this_property": ["Our DFT code, r²SCAN single point with density of states (8 atoms, 363 k-points, 2,646-point k-mesh for the density of states, spin-polarised): 87 s on 16 vCPUs (Intel Xeon)."]}}